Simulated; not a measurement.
{"formula": "GdCo2B2C", "space_group": "I4/mmm", "property": "electric field gradients and quadrupole couplings", "method": {"name": "r²SCAN", "program": "dft", "known_error": "In our tests on 74 crystals, none a known magnet or with a U, 83 quadrupole couplings lay typically 10% from the measured ones, but small ones can be far off, and in four salts with nearly degenerate d orbitals Fe's Mössbauer splittings were mostly 1.6 to 3 times too large."}, "notes": ["The gradients are for atoms at rest. Vzz is the tensor's principal value of largest size. A coupling is the size of eQVzz/h, for the isotope's tabulated quadrupole moment Q (Stone, IAEA, INDC(NDS)-0833, 2021).", "Spin–orbit coupling is left out, which can move the gradients at and beside Gd. In our tests it moved some heavy elements' by next to nothing, and Bi's in Bi₂Se₃ by over half.", "The gradient at Gd is less sure than the known error says: in our tests on three metals, Gd's was 0.4 to 1.6 times the measured one.", "The remaining notes are on the crystal's structure and ground state.", "r²SCAN puts the magnetic metals Cr, Fe and Co too low in energy beside many of their compounds, so one that has been made can seem unstable, most of all where that element is among its competing phases.", "r²SCAN can give a metal moments that are too large, or that the real one lacks, and can choose the wrong order."], "caution": "Some of these results are doubtful; see the notes after them.", "structure": {"cell": {"a": 3.534, "c": 10.455}, "sites": [["Gd", "2a", 0, 0, 0], ["Co", "4d", 0, 0.5, 0.25], ["B", "4e", 0, 0, 0.3562], ["C", "2b", 0, 0, 0.5]], "relaxed_in": "r²SCAN", "starting_structure": "a calculated one from the Materials Project"}, "values": {"sites": {"Gd": {"Vzz_1e21_V_per_m2": 13.9, "asymmetry": 0.0, "isotope": "155Gd", "quadrupole_coupling_size_MHz": 427, "highest_NQR_line_MHz": 214}, "Co": {"Vzz_1e21_V_per_m2": 5.05, "asymmetry": 0.05, "isotope": "59Co", "quadrupole_coupling_size_MHz": 51.2, "highest_NQR_line_MHz": 11.0}, "B": {"Vzz_1e21_V_per_m2": -1.07, "asymmetry": 0.0, "Vzz_axis": "along c (towards a neighbouring C)", "isotope": "11B", "quadrupole_coupling_size_MHz": 1.05, "highest_NQR_line_MHz": 0.525}, "C": {"Vzz_1e21_V_per_m2": -1.46, "asymmetry": 0.0}}}, "ground_state": {"method": "r²SCAN", "program": "dft", "energy_above_hull_meV_per_atom": 41, "magnetic_order": "antiferromagnetic"}, "notes_on_the_results": {"notes": ["By Löwdin's projections, B's p orbital along the axis of Vzz holds 0.95 electrons, and the two across it 0.88 each on average. These counts move charge from anions to cations, so they compare only between sites with like neighbours, and to about 0.03 electron. In our tests an imbalance of under 0.2 electron followed the gradient poorly.", "At Gd, Co and C, a coarser mesh of k-points may change the gradient by up to a quarter, or by 0.04 × 10²¹ V/m² where it is small.", "The gradients are those of the magnetic state, whose order, uneven filling of the orbitals or slight distortion can give a site a gradient or an asymmetry that the structure's symmetry forbids. Where it makes a site's atoms differ, the largest is given. Vzz runs from −1.07 to −1.03 at B. An NQR line leaves out the hyperfine field of that order, which would split it."]}, "run_times": {"this_property": ["r²SCAN single point with electric field gradients, 2 runs (12 atoms, spin-polarised): 47 s (726 k-points) and 75 s (1,352 k-points) on 16 vCPUs (AMD EPYC).", "r²SCAN single point (12 atoms, 726 k-points, spin-polarised): 48 s on 16 vCPUs (AMD EPYC).", "Together these used 45 vCPU-minutes."]}}